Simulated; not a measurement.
{"formula": "CaV4O8", "space_group": "Cm", "property": "a calculation that gave no result", "of": {"calculation": "spin-polarised G₀W₀", "settings": {"start": "HSE06"}}, "method": {"name": "spin-polarised G₀W₀, for the crystal as relaxed in r²SCAN+U (U = 1 eV on V)", "program": "VASP 6.6.1"}, "notes": ["The remaining notes are on the crystal's structure and ground state.", "In our tests on oxides, the gap in r²SCAN with a U missed measured ones by 0.5 eV on average, and was about as often too wide as too narrow.", "r²SCAN+U can choose the wrong magnetic order, or give one to a crystal that really has none."], "caution": "The crystal's structure or ground state is in some doubt; see the notes after the results.", "structure": {"cell": {"a": 13.372, "b": 3.05, "c": 9.627, "beta": 132.2}, "sites": [["Ca", "2a", 0, 0, 0], ["V", "2a", 0.0711, 0, 0.7315], ["V", "2a", 0.2614, 0, 0.4063], ["V", "2a", 0.576, 0, 0.421], ["V", "2a", 0.7708, 0, 0.0886], ["O", "2a", 0.2099, 0, 0.5372], ["O", "2a", 0.2714, 0, 0.9575], ["O", "2a", 0.2433, 0, 0.1955], ["O", "2a", 0.5843, 0, 0.6204], ["O", "2a", 0.5657, 0, 0.8818], ["O", "2a", 0.6105, 0, 0.247], ["O", "2a", 0.8758, 0, 0.529], ["O", "2a", 0.9507, 0, 0.282]], "relaxed_in": "r²SCAN+U (U = 1 eV on V)", "starting_structure": "a calculated one from the Materials Project"}, "ground_state": {"method": "r²SCAN+U", "program": "our DFT code", "energy_above_hull_meV_per_atom": 99, "magnetic_order": "antiferromagnetic", "kind_of_order_is_decided_in_this_method": false}, "notes_on_the_results": {"notes": ["In so large a cell the basis's effect is found with parallel spins, and with those r²SCAN+U settled in another state.", "The remaining notes are on the crystal's structure and ground state.", "The crystal's relaxation moved far from the starting structure."]}, "run_times": {"this_calculation": ["VASP, G₀W₀@r²SCAN+U quasiparticle energies with their ground state (13 atoms, 3 k-points, 384 bands, 100 eV screening cutoff, spin-polarised): 3.0 min on 16 vCPUs (Intel Xeon)."]}}